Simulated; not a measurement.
{"property": "XPS core-level shifts at a defect", "host": "bixbyite Y₂O₃", "formula": "Y2O3", "space_group": "Ia-3", "defect": "Zr on a site of Y next to an interstitial O", "symbol": "Zr_Y–O_i(+1)", "charge": 1, "series": ["Core-level shifts of Zr in bixbyite Y₂O₃", "Core-level shifts of the host's atoms around a guest on a site of Y next to an interstitial O in bixbyite Y₂O₃"], "method": "Every value is calculated by DFT, and not measured, in the plane-wave PAW program VASP 6.6.1. The cell has 160 sites, on a lattice from r²SCAN in our DFT code, with one mean-value k-point, a cutoff of 410 eV and the PAW files O, Y_sv and Zr_sv. The start is the lowest state of this charge in an earlier search of many sites, shapes and spins, in r²SCAN and HSE06. Its relaxation is in the meta-GGA r²SCAN, as a closed shell. That state's bonds, charges and core levels are used to choose at most three atoms, within 5.5 Å of the defect. On that structure, r²SCAN, the screened hybrid HSE06 and the GGA PBEsol give each one's binding energy as the difference of two total energies (ΔSCF), without and with a whole core hole. Its electron leaves the cell, the valence electrons relax, and the atoms and the other core electrons are held. The hole has no spin, and there is no spin–orbit coupling. Such an energy holds a constant of the PAW file, so only its shift is given, from a reference in the same supercell. Our own code aligns each cell with the perfect one by its far atoms' core levels, and takes out the potential of a charged defect's images, as Kumagai and Oba's point charges (Phys. Rev. B 89, 195205) in the crystal's calculated static permittivity. Bader charges are from critic2, with the smooth valence density summed in the whole density's basins, so they can differ from all-electron ones. The warm-ups start from neutral atoms' density, which in a charged cell draws a harmless warning from VASP's mixer (BRMIX).", "definitions": "A positive shift is to a higher binding energy. It's that between two peaks of one sample, with one Fermi level, in the limit of few defects. A defect that moves the Fermi level also moves all the peaks together, which isn't counted. A charged defect's own potential is counted, with no screening by free carriers or by a nearby defect of the other sign. The initial-state part is from the Kohn–Sham core level in the ground state, and the screening part is the rest, which is negative where the electrons screen the hole better than at the reference. The final state is the one that an SCF with a closed shell reached, and there are no satellites, widths or intensities. Few atoms lie beside a dilute defect, so a shift doesn't show that its peak could be seen. A small v is a vacancy.", "lab_check": "This method missed its lab check, whose mark was a mean miss of 25%. On 36 shifts of a host's atom with one or two known bonds changed, r²SCAN's mean miss was 0.63 eV, or 56% of the measured shifts' mean size (59% in HSE06 and 52% in PBEsol). Of the 34 that were measured at 0.3 eV or more, it gave 33 the right sign and 1 almost no shift, but it gave the smaller shift of Si–H in silicon the wrong sign. All are lines of O, C, Si, Ge or As, so no metal's line was checked, and none was measured at a lone defect in a bulk crystal. They are of the same bond at a surface, at an interface or in a film, where its strain, screening and charge differ. Our shift was too large in 13 of the 14 where our defect was charged (mostly O–H), and too small in 15 of the 22 where it was neutral. On 6 shifts between two forms of a guest, mostly in heavily doped or implanted samples, r²SCAN's mean miss was 2.55 eV (89%), with every sign right. Most of that miss is from two shifts in SiO₂ between forms of opposite charge, which it made about 2.5 times too large.", "known_error": "In our tests in r²SCAN, a cell about twice as large moved 35 shifts at 16 charged defects by a mean 0.02 eV (1.5% of their mean size) and at most 0.08, and 12 shifts at 6 neutral ones by a mean 0.04 eV (6%) and at most 0.15, at a deep defect in silicon. A cutoff of 600 eV with harder PAW files for the light elements moved 20 shifts by a mean 0.01 eV (0.7%). Like atoms' core levels in the perfect cells differ by up to 0.04 eV, and mostly by under 0.01, so a shift of under 0.1 eV means little. Searching 61 defects again, with three times the random moves, found a lower state at 7 of their 183 stable charges (4%).", "lines": [{"line": "Zr 3d", "atom": "Zr2", "which": "the defect's own Zr", "neighbours_in_r²SCAN": "7 O at 2.12 to 2.22 Å", "Bader_charge_in_r²SCAN_e": 2.61, "against": "the line of Zr_Y(+1) in the same crystal", "shift_eV": {"r²SCAN": -0.11, "HSE06": -0.11, "PBEsol": -0.12}, "agreement_between_methods": "The three methods agree on the sign. They span 0.01 eV, or 9% of their mean size.", "parts_in_r²SCAN_eV": {"initial_state": -0.11, "screening": 0.0}, "alignment_and_images_included_in_r²SCAN_eV": 0.03, "reference_sites_in_r²SCAN": [{"neighbours": "6 O at 2.11 to 2.21 Å", "Bader_charge_e": 2.61}]}, {"line": "O 1s", "atom": "O1", "which": "part of the defect itself, on no site of O's own or sharing one", "neighbours_in_r²SCAN": "1 O at 1.48 Å, 1 Zr at 2.14 Å and 2 Y at 2.28 to 2.45 Å", "Bader_charge_in_r²SCAN_e": -0.74, "against": "the line of O in the perfect crystal", "shift_eV": {"r²SCAN": 3.24, "HSE06": 3.43, "PBEsol": 3.09}, "agreement_between_methods": "The three methods agree on the sign. They span 0.34 eV, or 10% of their mean size.", "parts_in_r²SCAN_eV": {"initial_state": 3.06, "screening": 0.18}, "alignment_and_images_included_in_r²SCAN_eV": 0.3, "reference_sites_in_r²SCAN": [{"neighbours": "4 Y at 2.25 to 2.33 Å", "Bader_charge_e": -1.47}]}, {"line": "Y 3d", "atom": "Y10", "which": "the Y whose bonds the defect changes most, or one of several such, which is on or near a site of its own, 2.4 Å from the nearest part of the defect", "neighbours_in_r²SCAN": "7 O at 2.24 to 2.50 Å", "Bader_charge_in_r²SCAN_e": 2.22, "against": "the line of Y on the same kind of site in the perfect crystal", "shift_eV": {"r²SCAN": 0.58, "HSE06": 0.62, "PBEsol": 0.54}, "shift_from_the_mean_line_of_all_its_sites_eV": {"r²SCAN": 0.56, "HSE06": 0.59, "PBEsol": 0.52}, "agreement_between_methods": "The three methods agree on the sign. They span 0.08 eV, or 14% of their mean size.", "parts_in_r²SCAN_eV": {"initial_state": 0.61, "screening": -0.03}, "alignment_and_images_included_in_r²SCAN_eV": 0.3, "reference_sites_in_r²SCAN": [{"share": 0.25, "neighbours": "6 O at 2.28 Å", "Bader_charge_e": 2.21, "shift_from_the_mean_eV": 0.08}, {"is_this_atom's": true, "share": 0.75, "neighbours": "6 O at 2.25 to 2.33 Å", "Bader_charge_e": 2.2, "shift_from_the_mean_eV": -0.03}]}], "structure_in_r²SCAN": {"shape": "One Zr lies on a 6-fold site of Y, with 7 O at 2.12 to 2.22 Å. One O lies 0.86 Å from a 4-fold site of O, with 1 O at 1.48 Å, 1 Zr at 2.14 Å and 2 Y at 2.28 to 2.45 Å. Those two atoms are 2.14 Å apart. Of the host's other atoms, these have drawn apart: Y–O from 2.28 to 3.23 Å. The site of Y that holds Zr is of kind 2 of 2, which has 6 O at 2.25 to 2.33 Å in the perfect crystal.", "largest_force_eV_per_Å": 0.02, "triplet_above_the_closed_shell_at_this_structure_and_k_point_eV": 3.79, "nearest_and_most_shifted_atoms": {"columns": "atom, x, y and z (Å from the defect's middle), Bader charge (e), and initial-state shift (eV; O 1s, Y 3d and Zr 3d) from its own site in the perfect crystal, or for one of the defect's own atoms from its reference", "rows": ["O1 -0.192 -0.771 0.718 -0.74 +3.06", "Zr2 0.193 0.771 -0.718 +2.61 -0.11", "O3 -1.287 0.224 0.803 -0.77 +2.93", "O4 1.552 1.940 -1.844 -1.43 +0.72", "O5 1.099 1.789 0.904 -1.43 +0.60", "O6 -1.181 2.274 -1.376 -1.43 +0.52", "O7 1.501 -0.793 -1.400 -1.43 +0.49", "O8 -1.248 -0.477 -1.849 -1.44 +0.44", "Y9 0.151 -2.079 2.549 +2.21 +0.23", "Y10 -2.162 -1.884 -0.220 +2.22 +0.61", "O11 1.505 -3.013 0.956 -1.45 +0.23", "O12 -1.404 -3.286 1.398 -1.46 +0.25", "O13 -1.299 -0.898 3.832 -1.47 +0.39", "O14 1.605 -0.608 3.496 -1.46 +0.24", "Y15 -2.700 0.437 2.558 +2.20 +0.23", "Y16 0.111 3.388 -2.914 +2.21 +0.24"]}, "references": {"Zr_Y(+1)": "One Zr lies on a 6-fold site of Y, with 6 O at 2.11 to 2.21 Å. The site of Y that holds Zr is of kind 2 of 2, which has 6 O at 2.25 to 2.33 Å in the perfect crystal."}, "primitive_cell_Å": ["5.3045 5.3045 5.3045", "5.3045 -5.3045 -5.3045", "-5.3045 5.3045 -5.3045"], "supercell_matrix": [[-1, 1, 0], [0, -1, 1], [1, 2, 1]], "nearest_image_Å": 15}, "run_times": ["r²SCAN relaxation in VASP, with core levels and a triplet's single point, 2 runs (160 to 161 atoms): 1,080 to 1,542 s each on 16 vCPUs (AMD EPYC, Intel Xeon).", "r²SCAN relaxation of the perfect cell in VASP, with core levels and Bader charges (160 atoms): 566 s on 16 vCPUs (AMD EPYC).", "r²SCAN single point in VASP, and its Bader charges in critic2, 3 runs (160 to 161 atoms): 541 to 779 s each on 16 vCPUs (AMD EPYC, Intel Xeon).", "r²SCAN single points without a core hole and with each, in VASP, from a semilocal warm-up, 4 runs (160 to 161 atoms): 897 to 3,636 s each on 16 vCPUs (AMD EPYC, Intel Xeon).", "HSE06 single point without a core hole, in VASP, from a semilocal warm-up, 3 runs (160 to 161 atoms): 3,100 to 3,866 s each on 16 vCPUs (AMD EPYC, Intel Xeon).", "HSE06 single point with a core hole, in VASP, from a semilocal warm-up, 7 runs (160 to 161 atoms): 2,600 to 4,084 s each on 16 vCPUs (AMD EPYC, Intel Xeon).", "PBEsol single points without a core hole and with each, in VASP, from a semilocal warm-up, 4 runs (160 to 161 atoms): 494 to 1,552 s each on 16 vCPUs (AMD EPYC).", "PBEsol single point without a core hole, in VASP, from a semilocal warm-up (160 atoms): 256 s on 16 vCPUs (AMD EPYC)."]}